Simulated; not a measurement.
{"formula": "CaMn4Si5O15", "space_group": "P-1", "property": "surface energy and band edges", "of": {"face": "(0 1 -1)", "termination": "half a plane of O, with Mn (out of MnO) at 0.33 Å, O (out of MnO) at 0.81 Å, half a plane of O at 1.06 Å and Si at 1.24 Å beneath it as cut"}, "method": {"name": "r²SCAN+U (U = 1.7 eV on Mn) on a slab, with HSE06 for the band edges that are marked so", "program": "dft", "known_error": "Magnets with a gap are untested, and on ten faces of other crystals ionisation energies were on average 0.8 eV too low in r²SCAN and 0.4 eV off in HSE06, and up to 1.7 and 1.1 too low. No slab in those tests had a U."}, "notes": ["The slab was started in the crystal's magnetic order, and no other was tried at the face.", "The moments are sizes, for each element's outermost atoms, however deep those lie. Each is within a sphere whose radius is about 0.4 of its atom's shortest bond, so a change in that bond at the face changes the value by that alone.", "The cut isn't flat, but goes round some atoms.", "The cut breaks 12.1 Mn–O (2.19 to 2.34 Å) and 2.4 Ca–O (2.31 Å) bonds per nm², for the two new faces together.", "With a U, the d or f electrons at a face may have several states, and no other was sought.", "The slab is bare and stoichiometric. A learned potential (PET-OMat) chose its cut and starting positions, from which r²SCAN+U relaxed it, with its middle held. A reconstruction may have been missed.", "The remaining notes are on the crystal's structure and ground state.", "In our tests on oxides of divalent Mn or Ni, the gap in r²SCAN with a U was mostly too narrow, by up to 1.8 eV.", "r²SCAN+U can choose the wrong magnetic order, or give one to a crystal that really has none."], "values": {"surface_energy_J_per_m2": 0.68, "ionisation_energy_eV": 5.92, "electron_affinity_eV": 2.56, "ionisation_energy_hse06_eV": 6.58, "electron_affinity_hse06_eV": 2.23, "gap_at_face_eV": 3.36, "tensile_surface_stress_averaged_over_directions_N_per_m": 1.2, "outer_atoms_move_out_from_slab_middle_A": {"O": 0.01}, "moment_within_spheres_of_topmost_atoms_μB": {"Mn": 4.03}, "their_moment_within_spheres_in_the_crystal_μB": {"Mn": 4.25}}, "structure": {"cell": {"a": 6.721, "b": 7.724, "c": 11.846, "alpha": 105.5, "beta": 92.39, "gamma": 93.79}, "sites": [["Ca", "2i", 0.1348, 0.0464, 0.192], ["Mn", "2i", 0.299, 0.3051, 0.4781], ["Mn", "2i", 0.3126, 0.4924, 0.7708], ["Mn", "2i", 0.3752, 0.683, 0.0552], ["Mn", "2i", 0.4671, 0.8828, 0.3517], ["Si", "2i", 0.0026, 0.7794, 0.3748], ["Si", "2i", 0.1377, 0.2705, 0.9704], ["Si", "2i", 0.2087, 0.4616, 0.2389], ["Si", "2i", 0.2533, 0.7466, 0.5896], ["Si", "2i", 0.3446, 0.9268, 0.8459], ["O", "2i", 0.0165, 0.5795, 0.2794], ["O", "2i", 0.0532, 0.7431, 0.5045], ["O", "2i", 0.0816, 0.7422, 0.0879], ["O", "2i", 0.1316, 0.3177, 0.1131], ["O", "2i", 0.1577, 0.9298, 0.352], ["O", "2i", 0.1985, 0.0563, 0.9354], ["O", "2i", 0.1994, 0.8638, 0.7222], ["O", "2i", 0.2354, 0.2017, 0.6313], ["O", "2i", 0.2467, 0.3269, 0.317], ["O", "2i", 0.3071, 0.5525, 0.6003], ["O", "2i", 0.3093, 0.4007, 0.9359], ["O", "2i", 0.3861, 0.7524, 0.8893], ["O", "2i", 0.3949, 0.6005, 0.2314], ["O", "2i", 0.4409, 0.8436, 0.5407], ["O", "2i", 0.4622, 0.9545, 0.1769]], "relaxed_in": "r²SCAN+U (U = 1.7 eV on Mn)", "starting_structure": "a measured one from the Crystallography Open Database", "slab": {"atoms": 150, "thickness_A": 21.5, "surface_cell": {"a": 6.72, "b": 12.29, "gamma": 85.3}}}, "ground_state": {"method": "r²SCAN+U", "program": "dft", "energy_above_hull_meV_per_atom": 0, "magnetic_order": "ferrimagnetic"}, "run_times": {"this_property": ["The learned potential PET-OMat, first guess at the structure, which DFT may not use (50 atoms): 22 s on 4 vCPUs (AMD EPYC).", "The learned potential PET-OMat, screening and relaxations of candidate slabs, 6 runs: from 8 s (at most 96 atoms) to 37 min (at most 200 atoms, 14 faces) on 16 vCPUs, summing to 56 min.", "r²SCAN+U relaxation in a fixed cell (100 atoms, 6 k-points, spin-polarised, cell with vacuum, 5 steps): 7 s on one H100 GPU.", "r²SCAN+U relaxation in a fixed cell (150 atoms, 4 k-points, spin-polarised, cell with vacuum, 5 steps): 3.0 min on 16 vCPUs (Intel Xeon 6975P-C).", "r²SCAN+U single point, 2 runs (6 k-points, spin-polarised, cell with vacuum): 6 s (100 atoms) and 9 s (150 atoms) on one H100 GPU.", "r²SCAN+U single point, 2 runs (50 atoms, spin-polarised): 91 s (24 k-points) and 2.5 min (30 k-points) on 4 vCPUs.", "r²SCAN+U relaxation in a fixed cell, 4 runs (spin-polarised, cell with vacuum, 6 steps): from 2.8 min (100 atoms, 6 k-points) to 9.7 min (250 atoms, 4 k-points) on 16 vCPUs (AMD EPYC), summing to 22 min.", "r²SCAN+U single point, 8 runs (spin-polarised): from 32 s (50 atoms, 24 k-points) to 6.1 min (250 atoms, 6 k-points, cell with vacuum) on 16 vCPUs (AMD EPYC), summing to 17 min.", "r²SCAN+U single point with band energies, 5 runs (spin-polarised): from 21 s (50 atoms, 12 k-points, bands at 1 k-point) to 24 min (250 atoms, 6 k-points, bands at 14 k-points, cell with vacuum) on 16 vCPUs (AMD EPYC), summing to 42 min.", "HSE06 single point with band energies (50 atoms, 12 k-points, bands at 1 k-point, spin-polarised): 75 s on 32 vCPUs (AMD EPYC).", "HSE06 single point, 3 runs (spin-polarised, cell with vacuum): from 2.5 min (100 atoms, 2 k-points) to 8.0 min (150 atoms, 2 k-points) on 16 vCPUs (AMD EPYC), summing to 17 min.", "Together these used 43 vCPU-hours and 22 s of an H100.", "These runs were for 3 cuts of its faces together."]}}